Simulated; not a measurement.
{"formula": "BaP4Te2", "space_group": "Pnma", "property": "point defect", "of": {"defect": "interstitial H"}, "method": {"name": "DD-RSH-CAM supercell at one k-point, with the atoms held where r²SCAN+rVV10 left them after a search in PBEsol, and corrected for its size", "program": "VASP 6.6.1, with our DFT code for the band gap and the permittivities, and pydefect 0.10.1 for the correction"}, "notes": ["Charges from +1 to −1 were calculated, in a supercell of 56 atoms whose images lie 9.6 Å apart. There, at one mean-value k-point, away from Γ, VASP relaxed twelve defect structures with PBEsol, and then, with r²SCAN+rVV10, the best at each charge that the defect held. A relaxation stops, often at its first step in the second functional, once it is predicted to gain under 4 meV more in the first or 8 meV in the second, and that gain is counted. One that runs out of steps may have up to 50 meV left. The size correction (after Kumagai and Oba) uses a static permittivity of 12.2 to 19.5 by axis.", "Only its likeliest places were calculated, so a lower one may have been missed. Only the nearest neighbours are listed, so longer bonds may be left out.", "The remaining notes are on the crystal's structure and ground state.", "The gap in r²SCAN+rVV10 is typically 20 to 30% too narrow, by our tests."], "structure": {"cell": {"a": 16.564, "b": 6.498, "c": 7.095}, "sites": [["Ba", "4c", 0.1621, 0.25, 0.1003], ["P", "4c", 0.0967, 0.25, 0.6659], ["P", "4c", 0.3785, 0.25, 0.1206], ["P", "8d", 0.0651, 0.0063, 0.4619], ["Te", "4c", 0.2473, 0.25, 0.5952], ["Te", "4c", 0.4373, 0.25, 0.4404]], "relaxed_in": "r²SCAN+rVV10", "starting_structure": "a measured one from the Crystallography Open Database"}, "values": {"host_band_gap_eV": 1.72, "stable_charges": [1, -1], "further_charges_may_be_stable": true, "transition_levels": [{"charges": "+1/-1", "above_valence_band_eV": 1.0, "below_conduction_band_eV": 0.72}]}, "ground_state": {"method": "r²SCAN+rVV10", "program": "our DFT code", "energy_above_hull_meV_per_atom": 0, "magnetic_order": "none"}, "notes_on_the_results": {"notes": ["VASP then ran DD-RSH-CAM on three of the defect's structures and on the perfect cell, with the atoms held. Those are the states that were stable in r²SCAN or might become so, and the hybrid hasn't tested any other charge. The valence-band top is the perfect cell's highest level, moved by r²SCAN's step from its k-point to the true top, and the gap of 1.7 eV is DD-RSH-CAM's by our DFT code. These values leave out spin–orbit coupling, which narrows the ground state's gap by 0.04 eV. DD-RSH-CAM's share of exact exchange falls from 100% at short range to 10% at long range, which is the inverse of the crystal's electronic permittivity, and is half way between at 0.4 Å.", "As the Fermi level rises through the gap, the defect's charge goes from +1 to −1. (+1/−1) lies 1.00 eV above the valence-band top and 0.72 eV below the conduction-band bottom. It takes more than one electron at once, but there the charge 0 lies 0.05 eV higher, so near that a negative U isn't shown.", "Counting from the valence-band top, the study from r²SCAN+rVV10's energies, in HSE06's gap of 1.7 eV, has (+1/−1) at 0.97 eV. That puts (+1/−1) 0.74 eV below HSE06's conduction-band bottom.", "At a charge of +1, it has 1 P at 1.43 Å. At a charge of −1, it has 1 P at 1.53 Å."], "on_the_method": {"known_error": "This sort of defect wasn't checked systematically, but donors' levels deeper than 0.1 eV were 0.4 eV from measured ones on average, and anion vacancies' 0.2 eV."}}, "run_times": {"this_property": ["Our DFT code, r²SCAN DFPT permittivity and Born charges with their ground state (28 atoms, 32 k-points, further k-points of its own for the field's response): 3.5 min on 16 vCPUs (AMD EPYC).", "Our DFT code, RPA@r²SCAN dielectric matrix at one q-point with its ground state (28 atoms, 2 k-points, 3,186 empty bands, 100 eV screening cutoff): 6.7 min on 16 vCPUs (Intel Xeon).", "Our DFT code, DD-RSH-CAM single point (28 atoms, 18 k-points): 5.4 min on 32 vCPUs (Intel Xeon).", "Our DFT code, DD-RSH-CAM's screened stand-in single point with band energies (28 atoms, 18 k-points, bands at 3 k-points): 6.2 min on 32 vCPUs (Intel Xeon).", "Our DFT code, r²SCAN single point (28 atoms, 18 k-points): 19 s on 4 vCPUs (AMD EPYC).", "Our DFT code, r²SCAN single point (28 atoms, 60 k-points): 16 s on 16 vCPUs (AMD EPYC).", "Our DFT code, r²SCAN single point with band energies, 3 runs (28 atoms, 18 k-points): from 12 s (bands at 11 k-points) to 20 s (bands at 37 k-points) on 16 vCPUs, summing to 47 s.", "Our DFT code, HSE06 single point with band energies (28 atoms, 18 k-points, bands at 3 k-points): 4.2 min on 32 vCPUs (Intel Xeon).", "Our DFT code, r²SCAN single point with band energies (28 atoms, 24 k-points, bands at 4 k-points): 15 s on 16 vCPUs (Intel Xeon).", "Our DFT code, r²SCAN DFPT Γ-point phonons, permittivity and Born charges with their ground state (28 atoms, 32 k-points, further k-points of its own for the field's response): 5.5 min on 16 vCPUs (Intel Xeon).", "pydefect, finite-size charge corrections, 14 runs: 2 to 3 s each on 4 vCPUs (AMD EPYC), summing to 36 s.", "Its runs, timed or not, include those on the perfect crystal, and the semilocal search for the defect's structures."]}}